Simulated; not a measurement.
{"formula": "CeAsSe", "space_group": "Pnma", "property": "orbital make-up of the electronic states", "method": {"name": "r²SCAN, with Löwdin's projections of the states", "program": "our DFT code", "known_error": "In our tests on 61 crystals, our DFT code and VASP agreed within 0.05 eV on a centre and 1 point on a share nine times in ten, but another choice of orbitals often changes a share by 10 to 60% of itself, and typically moves a centre by 0.1 eV, or by 0.3 for an early metal's d and 0.7 for a metal's p."}, "notes": ["Our DFT code projects the states on free atoms' orbitals, made orthogonal by Löwdin's method, and our own script averages over energy, so counts and shares are approximate.", "A shell's centre is the mean energy of the middle 80% of its filled states, over all its element's atoms, and its marks are the means around their 10% and 90% points. Its count includes its share of the bonds, so a formally empty shell has one too.", "Energies are from the Fermi level, and states are counted down to −12 eV, or −17 for Ce 5d, As 4s, As 4p and Se 4p. A shell may have gaps between its marks, so its centre is a mean and needn't be a level. Weight in a distant band can pull a mark far out, and the centre too.", "Densities of states are of both spins, and are converged to about 5%, except beside narrow peaks and in dips. Those at the Fermi level are averaged over about 0.1 eV, so beside a steep edge they take in its tail.", "The rest of the states lies in shells that aren't named, such as most elements' outer s, or in no orbital, as between the atoms. Most metals' empty p shells aren't projected on, so their neighbours' counts and shares take in part of that weight.", "The d shell of Ce is wide enough to take in part of the neighbours' states, so its weight in the filled states and at the Fermi level can be too high.", "These states are calculated without spin–orbit coupling, which would split Ce 4f and Se 4p.", "The remaining notes are on the crystal's structure and ground state.", "r²SCAN leaves the 4f electron of trivalent Ce at the Fermi level, which can make an insulator a metal. A partly filled 4f shell has several states in r²SCAN, and a calculation can end in one that is up to 0.1 eV per atom above the lowest.", "r²SCAN can give a metal moments that are too large, or that the real one lacks, and can choose the wrong order."], "caution": "Some of these results are doubtful; see the notes after them.", "structure": {"cell": {"a": 5.815, "b": 5.791, "c": 17.806}, "sites": [["Ce", "4c", 0.0103, 0.25, 0.1374], ["Ce", "4c", 0.4884, 0.25, 0.856], ["As", "8d", 0.2139, 0.0335, 0.5018], ["Se", "4c", 0.008, 0.25, 0.3126], ["Se", "4c", 0.4915, 0.25, 0.6825]], "relaxed_in": "r²SCAN", "starting_structure": "a measured one from the Crystallography Open Database"}, "values": {"filled_shells": {"Ce 5d": {"electrons_per_atom": 1.9, "centre_eV": null, "lower_mark_eV": null, "upper_mark_eV": -1.4}, "Ce 4f": {"electrons_per_atom": 1.2, "centre_eV": -0.41, "lower_mark_eV": -2.2, "upper_mark_eV": -0.1}, "As 4s": {"electrons_per_atom": 1.6, "centre_eV": -10.83, "lower_mark_eV": -13.3, "upper_mark_eV": -6.2}, "As 4p": {"electrons_per_atom": 3.4, "centre_eV": -3.11, "lower_mark_eV": null, "upper_mark_eV": -1.2}, "Se 4p": {"electrons_per_atom": 4.5, "centre_eV": -2.94, "lower_mark_eV": -4.2, "upper_mark_eV": -1.7}}, "states_at_the_fermi_level_per_eV_per_atom": 0.29, "mean_states_per_eV_per_atom_in_ranges_from_the_fermi_level": {"−1.5 to 0 eV": 0.45, "−0.3 to 0 eV": 1.09, "0 to 0.3 eV": 0.1, "0 to 1.5 eV": 1.17}, "shares_at_the_fermi_level_percent": {"Ce 4f": 82, "As 4p": 10, "Ce 5d": 6, "Se 4p": 1, "As 4s": 1, "the rest": 1}, "states_at_the_fermi_level_per_eV_per_atom_of_its_element": {"Ce 5d": 0.05, "Ce 4f": 0.71, "As 4s": 0.007, "As 4p": 0.083, "Se 4p": 0.011}}, "ground_state": {"method": "r²SCAN", "program": "our DFT code", "energy_above_hull_meV_per_atom": 0, "magnetic_order": "ferromagnetic", "kind_of_order_is_decided_in_this_method": false}, "notes_on_the_results": {"notes": ["Part of Ce 5d lies far down, among the s bands, which pull its lower mark down to −11.2 eV, and can pull its centre too, which comes out at −3.66 eV, so neither is given as a value.", "Part of As 4p lies far down, among the s bands, which pull its lower mark down to −7.0 eV, so that isn't given as a value.", "Averaged over about 0.1 eV, the curve that gives the ranges' means has 0.467 at its own Fermi level, so the figures at the Fermi level depend much on how the states are smeared and sampled.", "Within 1.5 eV of the Fermi level the density of states, per eV and atom and averaged over about 0.1 eV, is highest (4.45) at the upper end of that range. Unaveraged, it is under 0.002, as in a gap or a very light band, from about −0.75 to −0.40 eV.", "The remaining notes are on the crystal's structure and ground state.", "The magnetic order is undecided, since the lowest states are too close to rank with confidence."]}, "run_times": {"this_property": ["Our DFT code, r²SCAN single point with density of states, with its SCF unconverged, 2 runs (24 atoms, 576-point k-mesh for the density of states, spin-polarised): 7.0 min (108 k-points) and 7.2 min (243 k-points) on 16 vCPUs (AMD EPYC).", "Our DFT code, r²SCAN single point with density of states, 2 runs (24 atoms, 576-point k-mesh for the density of states, spin-polarised): 17 min (243 k-points) and 24 min (108 k-points) on 32 vCPUs.", "Together these used 25 vCPU-hours."]}}